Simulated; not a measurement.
{"formula": "Cs3SrCu2Br9", "space_group": "P-3m1", "property": "band gap", "method": {"name": "HSE06, without phonons or spin–orbit coupling", "program": "dft", "known_error": "In our tests on 44 magnetic insulators of 3d metals, HSE06 missed the measured gap, mostly an edge of absorption, by 0.7 eV on average, and was usually too wide."}, "notes": ["Whether the gap is direct is judged in the zone of the magnetic cell, which is twice as large as the crystal's primitive cell and folds its bands.", "The remaining notes are on the crystal's structure and ground state.", "r²SCAN+rVV10 can choose the wrong magnetic order, or give one to a crystal that really has none."], "caution": "The crystal's structure or ground state is in some doubt; see the notes after the results.", "structure": {"cell": {"a": 7.613, "c": 9.438}, "sites": [["Cs", "1a", 0, 0, 0], ["Cs", "2d", "1/3", "2/3", 0.3276], ["Sr", "1b", 0, 0, 0.5], ["Cu", "2d", "1/3", "2/3", 0.8495], ["Br", "3e", 0.5, 0, 0], ["Br", "6i", 0.1772, 0.8228, 0.6888]], "relaxed_in": "r²SCAN+rVV10", "starting_structure": "a calculated one from the Alexandria database"}, "values": {"band_gap_eV": 0.64, "gap_type": "direct", "least_direct_gap_eV": 0.64, "sizes_of_the_largest_moments_within_atomic_spheres_μB": {"Cu": 0.6}}, "ground_state": {"method": "r²SCAN+rVV10", "program": "dft", "energy_above_hull_meV_per_atom": 56, "band_gap_eV": 0.2, "magnetic_order": "antiferromagnetic", "kind_of_order_is_decided_in_this_method": false}, "notes_on_the_results": {"notes": ["The remaining notes are on the crystal's structure and ground state.", "The magnetic order is undecided, since the states that were compared may fill their orbitals differently.", "In its magnetic order, a distortion strains the crystal by up to 1.2% and shifts atoms by up to 0.04 Å, which is averaged out in the structure that is given."]}, "run_times": {"this_property": ["HSE06 single point with band energies, 2 runs (30 atoms, 8 k-points, spin-polarised): 71 s (bands at 5 k-points) and 1.8 min (bands at 7 k-points) on 32 vCPUs (Intel Xeon).", "PBEsol+U single point (30 atoms, 4 k-points, spin-polarised): 27 s on 4 vCPUs (Intel Xeon).", "HSE06 single point (30 atoms, 8 k-points, spin-polarised): 68 s on 32 vCPUs (Intel Xeon).", "Together these used 2.2 vCPU-hours."]}}